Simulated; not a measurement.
{"material": "Pm-3m Pd₃Sn(111) on Pm-3m ScPd₃(111)", "family": "joints between two conductors", "design": {"substrate": "ScPd3", "film": "Pd3Sn", "fit": 1}, "method": "One abrupt interface between two stoichiometric slabs in vacuum, at 0 K, with the film strained to the substrate. Indices are on the axes of each space group's standard setting. Each crystal was relaxed beforehand in r²SCAN+rVV10 in VASP. The learned potential PET-MAD ranked its faces and endings, and with D3 chose the arrangement, and but for magnetic metals and some other magnets set the film's thinning and inner displacements and each slab's far face, which DFT holds as they are. r²SCAN+rVV10 in our DFT code (PAW, 480 eV, dipole correction) relaxed up to 6 Å on each side of the interface, and the same atoms of each slab alone, for up to three pairs of endings. The values are those of the pair with the highest work of separation less the cost of its two cuts, which is the potential's less what the bare slabs gain in DFT.", "check_against_measurements": {"summary": "The works were compared with published values for 30 pairs. The 6 pairs of solid elements, whose values rest on estimated surface energies, were 0.27 J/m² off (root mean square), but the 24 of a metal on a carbide, nitride or boride, mostly measured as liquid drops and then raised by 28% (the median by which the solid metals' calculated surface energies exceed their liquids' measured surface tensions), were 1.3 J/m² too high on average, and their differences hardly beat predicting none (1.15 against 1.26 J/m²). The work functions of 41 faces, nearly all of elements, were 0.31 eV off, and 0.11 eV too low on average. Works between other compounds, and the distance, are unchecked. About a fifth of the library was added after this comparison: most of its magnets, ordered alloys and semimetals, every crystal of over 24 atoms, and those with Pr, Nd or a noble gas.", "properties": {"work of separation": {"bar": "missed, with an error in a change of 1.18 J/m², against a bar of 0.45 and 1.44 for predicting no change", "least_change_taken_as_resolved": "1.45 J/m²"}, "contact potential": {"bar": "missed, with an error in a change of 0.41 eV, against a bar of 0.30 and 0.82 for predicting no change", "least_change_taken_as_resolved": "0.45 eV"}}}, "warnings": ["Nothing tests how far the two crystals would react in time, or whether this interface could be grown. Other faces, endings or oxygen contents can give very different values."], "substrate": {"formula": "ScPd3", "space_group": "Pm-3m", "lattice_lengths_A": [3.966, 3.966, 3.966], "face": "(111)", "cells_in_the_ending": 1, "outer_planes_before_relaxing": "ScPd₃, ScPd₃ at 2.3 Å", "on_the_relaxed_bare_face": "each element's outermost atom lies at a depth of 0.0 Å for Pd and 0.1 Å for Sc", "bare_work_function_eV": 4.51}, "film": {"formula": "Pd3Sn", "space_group": "Pm-3m", "lattice_lengths_A": [3.993, 3.993, 3.993], "face": "(111)", "cells_in_the_ending": 1, "outer_planes_before_relaxing": "Pd₃Sn, Pd₃Sn at 2.3 Å", "on_the_relaxed_bare_face": "each element's outermost atom lies at a depth of 0.0 Å for Sn and 0.0 Å for Pd", "note": "The lattice lengths are the unstrained crystal's, and the bare levels the strained film's.", "bare_work_function_eV": 4.76}, "fit": "1 cell of Pd₃Sn(111) on 1 of ScPd₃(111), with [01-1] along [10-1], in 27.2 Å² and 44 atoms; the film is strained by −0.7% and −0.7% in the plane and +0.8% along its normal", "values": {"work_of_separation_J_per_m2": 3.5, "shortest_distance_across_A": 2.78, "contact_potential_eV": 0.24}, "standard_errors": {}, "definitions": {"work_of_separation_J_per_m2": "The energy to part the interface into two relaxed slabs, with the film still strained.", "shortest_distance_across_A": "The shortest distance between an atom of the substrate and one of the film.", "contact_potential_eV": "The film's work function less the substrate's, on the bare faces that join."}, "search": ["the learned potential PET-MAD, with D3's dispersion, relaxed 32 placings, and has a work of separation of 3.68 J/m² for this one", "ScPd₃ ends, before relaxing and in one cell of its face, in ScPd₃, ScPd₃ at 2.3 Å", "Pd₃Sn ends, before relaxing and in one cell of its face, in Pd₃Sn, Pd₃Sn at 2.3 Å"], "other_endings": [], "bonding": "shortest distance across 2.78 Å (Sn–Pd, the film's atom first); contacts within 1.17 times their covalent radii and 0.7 Å of both atoms' shortest: Sn–Pd 11.0 per nm² at 2.78–2.79 Å, Pd–Pd 22.0 per nm² at 2.81 Å, Pd–Sc 11.0 per nm² at 2.83 Å", "structure": {"cell_A": [[5.608, 0.0, 0.0], [-2.804, 4.857, 0.0], [0.0, 0.0, 36.0]], "symbols": "Sc Pd Pd Pd Sc Pd Pd Pd Sc Pd Pd Pd Sc Pd Pd Pd Sc Pd Pd Pd Sc Pd Pd Pd Pd Pd Pd Sn Pd Pd Pd Sn Pd Pd Pd Sn Pd Pd Pd Sn Pd Pd Pd Sn", "substrate_atoms": 24, "positions_from_the_learned_potential_A": [[2.8, 1.62, 6.61], [-1.39, 4.04, 6.54], [-0.0, 1.64, 6.54], [1.38, 4.04, 6.54], [-0.01, 3.24, 8.77], [4.21, 0.81, 8.8], [2.8, 3.24, 8.8], [1.4, 0.81, 8.8], [5.61, -0.0, 11.08], [1.4, 2.43, 11.08], [2.8, -0.0, 11.08], [-1.4, 2.43, 11.08], [2.8, 1.62, 13.36], [-1.4, 4.05, 13.36], [-0.0, 1.62, 13.36], [1.4, 4.05, 13.36], [-0.0, 3.24, 15.64], [4.21, 0.81, 15.64], [2.8, 3.24, 15.63], [1.4, 0.81, 15.63], [-2.8, 4.85, 17.89], [1.4, 2.43, 17.9], [0.0, 4.85, 17.9], [-1.4, 2.43, 17.9], [2.8, 3.23, 29.36], [1.41, 0.8, 29.36], [4.2, 0.8, 29.36], [-0.0, 3.23, 29.46], [-0.01, 1.62, 27.1], [1.39, 4.03, 27.1], [-1.4, 4.04, 27.1], [2.8, 1.61, 27.12], [-0.0, 4.85, 24.8], [4.2, 2.42, 24.8], [1.4, 2.42, 24.8], [2.8, 4.85, 24.8], [2.8, 3.23, 22.49], [1.4, 0.8, 22.5], [4.2, 0.8, 22.49], [-0.0, 3.23, 22.52], [0.0, 1.61, 20.2], [1.4, 4.05, 20.19], [-1.4, 4.04, 20.2], [2.8, 1.61, 20.18]], "relaxed_positions_A": [[2.8, 1.62, 6.61], [-1.39, 4.04, 6.54], [-0.0, 1.64, 6.54], [1.38, 4.04, 6.54], [-0.01, 3.24, 8.77], [4.21, 0.81, 8.8], [2.8, 3.24, 8.8], [1.4, 0.81, 8.8], [5.61, 0.0, 11.08], [1.4, 2.43, 11.08], [2.8, 0.0, 11.08], [-1.4, 2.43, 11.08], [2.8, 1.62, 13.36], [-1.4, 4.05, 13.36], [0.0, 1.62, 13.36], [1.4, 4.05, 13.36], [0.0, 3.24, 15.63], [4.2, 0.81, 15.64], [2.8, 3.24, 15.64], [1.4, 0.81, 15.64], [-2.81, 4.86, 17.9], [1.39, 2.43, 17.92], [-0.0, 4.84, 17.92], [-1.39, 2.43, 17.92], [2.79, 3.24, 29.39], [1.4, 0.81, 29.39], [4.19, 0.81, 29.39], [-0.02, 3.24, 29.49], [-0.02, 1.63, 27.13], [1.38, 4.04, 27.13], [-1.41, 4.05, 27.13], [2.79, 1.62, 27.15], [-0.01, 4.86, 24.83], [4.19, 2.43, 24.83], [1.39, 2.43, 24.83], [2.79, 4.86, 24.83], [2.79, 3.24, 22.52], [1.39, 0.82, 22.52], [4.19, 0.81, 22.52], [-0.01, 3.24, 22.54], [-0.0, 1.61, 20.22], [1.41, 4.05, 20.22], [-1.41, 4.05, 20.22], [2.8, 1.62, 20.18]], "largest_force_eV_per_A": 0.009}, "run_times": ["structure search with the learned potential PET-MAD and D3 (44 atoms): 69 s on 16 vCPUs (Intel Xeon).", "r²SCAN+rVV10 relaxation of a slab in our DFT code, 3 runs (20 to 44 atoms): 27 to 76 s each on 16 vCPUs (AMD EPYC, Intel Xeon).", "r²SCAN+rVV10 single point of a slab in our DFT code, 3 runs (20 to 44 atoms): 37 to 121 s each on 16 vCPUs (AMD EPYC, Intel Xeon)."]}